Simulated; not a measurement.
{"formula": "La2NBr2F", "space_group": "Ibam", "property": "point defect", "of": {"defect": "Br vacancy"}, "method": {"name": "DD-RSH-CAM supercell at one k-point, with the atoms held where r²SCAN left them after a search in PBEsol, and corrected for its size", "program": "VASP 6.6.1, with our DFT code for the band gap and the permittivities, and pydefect 0.10.1 for the correction", "known_error": "Seven anion vacancies' levels were 0.2 eV from measured ones on average."}, "notes": ["Charges from +1 to −1 were calculated, in a supercell of 60 atoms whose images lie 12.0 Å apart. There, at one mean-value k-point, away from Γ, VASP relaxed five defect structures with PBEsol, and then, with r²SCAN, the best at each charge that the defect held. A relaxation stops, often at its first step in the second functional, once it is predicted to gain under 4 meV more in the first or 8 meV in the second, and that gain is counted. One that runs out of steps may have up to 50 meV left. The size correction (after Kumagai and Oba) uses a static permittivity of 12.2 to 18.1 by axis.", "VASP then ran DD-RSH-CAM on four of the defect's structures and on the perfect cell, with the atoms held. Those are the states that were stable in r²SCAN or might become so, and the hybrid hasn't tested any other charge. The valence-band top is the perfect cell's highest level, moved by r²SCAN's step from its k-point to the true top, and the gap of 4.6 eV is DD-RSH-CAM's by our DFT code. DD-RSH-CAM's share of exact exchange falls from 100% at short range to 22% at long range, which is the inverse of the crystal's electronic permittivity, and is half way between at 0.4 Å.", "In our tests on seven alkali halides, DD-RSH-CAM's gap was within 0.45 eV of the measured one in five, and 0.8 and 1.3 eV too wide in the two fluorides. So this gap may be too wide, and levels may lie nearer one edge or both than is given.", "The remaining notes are on the crystal's structure and ground state.", "The gap of a halide in r²SCAN is typically 25 to 35% too narrow, by our tests."], "caution": "Some of these results are doubtful; see the notes after them.", "values": {"host_band_gap_eV": 4.56, "stable_charges": [1, 0, -1], "transition_levels": [{"charges": "+1/0", "above_valence_band_eV": 3.69, "below_conduction_band_eV": 0.86}, {"charges": "0/-1", "above_valence_band_eV": 4.39, "below_conduction_band_eV": 0.17}]}, "structure": {"cell": {"a": 6.016, "b": 14.862, "c": 5.983}, "sites": [["La", "8j", 0.2154, 0.0838, 0], ["N", "4a", 0, 0, 0.25], ["Br", "8j", 0.2323, 0.3193, 0], ["F", "4b", 0.5, 0, 0.25]], "relaxed_in": "r²SCAN", "starting_structure": "a calculated one, made by putting other elements into a structure from the Materials Project or the Crystallography Open Database and relaxing it with the learned potential PET-OMat"}, "ground_state": {"method": "r²SCAN", "program": "our DFT code", "energy_above_hull_meV_per_atom": 0, "magnetic_order": "none"}, "notes_on_the_results": {"notes": ["As the Fermi level rises through the gap, the defect's charge goes from +1 to 0, then −1. (+1/0) lies 3.69 eV above the valence-band top and 0.86 eV below the conduction-band bottom. (0/−1) lies 4.39 eV above the valence-band top and 0.17 eV below the conduction-band bottom.", "Counting from the valence-band top, the study from r²SCAN's energies, in HSE06's gap of 3.8 eV, has (+1/0) at 3.09 eV. That puts (+1/0) 0.68 eV below HSE06's conduction-band bottom.", "At a charge of +1, its 6 nearest La (at first 3.24 to 3.94 Å away) move about 0.05 Å outwards, its 2 nearest F (at first 3.38 Å away) move about 0.1 Å inwards, its 2 nearest N (at first 3.47 Å away) move about 0.1 Å inwards, and its 4 nearest Br (at first 3.64 Å away) move about 0.2 Å inwards. At a charge of 0, with one unpaired electron and 51% of the atoms' spin on three La, its 6 nearest La (at first 3.24 to 3.94 Å away) move by under 0.05 Å on average, its 2 nearest F (at first 3.38 Å away) move by under 0.05 Å on average, its 2 nearest N (at first 3.47 Å away) move by under 0.05 Å on average, and its 4 nearest Br (at first 3.64 Å away) move about 0.1 Å inwards. At a charge of −1, its 6 nearest La (at first 3.24 to 3.94 Å away) move about 0.05 Å inwards, its 2 nearest F (at first 3.38 Å away) move about 0.05 Å outwards, its 2 nearest N (at first 3.47 Å away) move by under 0.05 Å on average, and its 4 nearest Br (at first 3.64 Å away) move about 0.05 Å inwards.", "Much of the conduction-band bottom lies on La, whose 4f levels r²SCAN misplaces, so the defect's levels are less sure than usual."]}, "run_times": {"this_property": ["Our DFT code, r²SCAN DFPT permittivity and Born charges with their ground state (12 atoms, 32 k-points, further k-points of its own for the field's response): 28 s on 16 vCPUs (Intel Xeon).", "Our DFT code, RPA@r²SCAN dielectric matrix at one q-point with its ground state (12 atoms, 4 k-points, 1,116 empty bands, 150 eV screening cutoff): 41 s on 16 vCPUs (Intel Xeon).", "Our DFT code, DD-RSH-CAM single point (12 atoms, 32 k-points): 54 s on 16 vCPUs (Intel Xeon).", "Our DFT code, DD-RSH-CAM's screened stand-in single point with band energies (12 atoms, 32 k-points, bands at 1 k-point): 2.2 min on 16 vCPUs (Intel Xeon).", "Our DFT code, r²SCAN single point (12 atoms, 32 k-points): 9 s on 4 vCPUs (Intel Xeon).", "Our DFT code, HSE06 single point with band energies (12 atoms, 32 k-points, bands at 1 k-point): 82 s on 16 vCPUs (Intel Xeon).", "Our DFT code, r²SCAN single point with band energies (12 atoms, 64 k-points, bands at 4 k-points): 17 s on 4 vCPUs (Intel Xeon).", "Our DFT code, r²SCAN DFPT Γ-point phonons, permittivity and Born charges with their ground state (12 atoms, 32 k-points, further k-points of its own for the field's response): 37 s on 16 vCPUs (Intel Xeon).", "pydefect, finite-size charge corrections, 14 runs: 2 to 3 s each on 4 vCPUs, summing to 32 s.", "Its runs, timed or not, include those on the perfect crystal, and the semilocal search for the defect's structures."]}}